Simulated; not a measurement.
{"formula": "Zr4Zn3In", "space_group": "P4/mmm", "property": "electric field gradients and quadrupole couplings", "method": {"name": "r²SCAN", "program": "dft", "known_error": "In our tests on 74 crystals, 83 quadrupole couplings of various elements lay typically 10% from the measured ones, and within 25% four times in five, though small ones can be far off."}, "notes": ["The gradients are for atoms at rest. Vzz is the tensor's principal value of largest size. A coupling is the size of eQVzz/h, for the isotope's tabulated quadrupole moment Q (Stone, IAEA, INDC(NDS)-0833, 2021). A site's number counts its element's sites in the structure's order.", "Spin–orbit coupling is left out, which can move the gradients at and beside In. In our tests it moved some heavy elements' by next to nothing, and Bi's in Bi₂Se₃ by over half."], "caution": "Some of these results are doubtful; see the notes after them.", "values": {"sites": {"Zr1": {"Vzz_1e21_V_per_m2": 0.29, "asymmetry": 0.0, "isotope": "91Zr", "quadrupole_coupling_size_MHz": 1.24, "highest_NQR_line_MHz": 0.373}, "Zr2": {"Vzz_1e21_V_per_m2": 2.97, "asymmetry": 0.0, "isotope": "91Zr", "quadrupole_coupling_size_MHz": 12.7, "highest_NQR_line_MHz": 3.8}, "Zn1": {"Vzz_1e21_V_per_m2": 0.68, "asymmetry": 0.0, "isotope": "67Zn", "quadrupole_coupling_size_MHz": 2.01, "highest_NQR_line_MHz": 0.602}, "Zn2": {"Vzz_1e21_V_per_m2": 0.03}, "In": {"Vzz_1e21_V_per_m2": -8.71, "asymmetry": 0.0, "Vzz_axis": "along c", "isotope": "115In", "quadrupole_coupling_size_MHz": 163, "highest_NQR_line_MHz": 27.1}}}, "structure": {"cell": {"a": 3.259, "c": 14.515}, "sites": [["Zr", "2g", 0, 0, 0.1176], ["Zr", "2g", 0, 0, 0.357], ["Zn", "1c", 0.5, 0.5, 0], ["Zn", "2h", 0.5, 0.5, 0.2352], ["In", "1d", 0.5, 0.5, 0.5]], "relaxed_in": "r²SCAN", "starting_structure": "a calculated one from the Alexandria database"}, "ground_state": {"method": "r²SCAN", "program": "dft", "energy_above_hull_meV_per_atom": 35, "magnetic_order": "none"}, "notes_on_the_results": {"notes": ["By Löwdin's projections, In's p orbital along the axis of Vzz holds 0.95 electrons, and the two across it 0.77 each on average. These counts move charge from anions to cations, so they compare only between sites with like neighbours, and to about 0.03 electron. In our tests an imbalance of under 0.2 electron followed the gradient poorly.", "At Zr1, Zr2, Zn1 and Zn2, a coarser mesh of k-points may change the gradient by up to a quarter, or by 0.04 × 10²¹ V/m² where it is small.", "At Zn2 the asymmetry comes out as 0.00, and 67Zn's coupling and highest NQR line as 0.102 and 0.03 MHz. Only Vzz is given as a value, and it shows only that the gradient is near zero, since in a metal so small a one may be mostly the k-mesh's noise."]}, "run_times": {"this_property": ["r²SCAN single point with electric field gradients (8 atoms, 2,592 k-points): 15 s on 16 vCPUs (AMD EPYC).", "r²SCAN single point with electric field gradients (8 atoms, 1,176 k-points): 27 s on 4 vCPUs (AMD EPYC).", "r²SCAN single point (8 atoms, 576 k-points): 23 s on 4 vCPUs (AMD EPYC).", "Together these used 7.3 vCPU-minutes."]}}